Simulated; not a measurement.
{"material": "amorphous SiO₂/largely crystalline HfO₂ with an oxide layer of 50% Nb and 50% W", "family": "dipole layers between amorphous silica and largely crystalline hafnia", "design": {"dopant": "W", "codopant": "Nb", "share": 50}, "added_cations_1e14_per_cm2": {"Nb": 3.63, "W": 3.63}, "method": "Learned potentials made this structure. NEP89 quenched the two films, and PET-MAD relaxed them, and then, with every mass set to 25 u, melted the middle of the stack at 5000 K, held it at 3200 K for 4.5 ps, cooled it to 1400 K in 9 ps and then to 100 K, and relaxed it. r²SCAN at 500 eV (PAW, Γ point, dipole correction) then relaxed it for up to 12 steps, towards 0.12 eV/Å. Atoms tagged 0 stayed where the potentials put them, and those tagged 2 moved as one body. The undoped stacks' and crystalline oxides' values were calculated beforehand in the DFT code, with the same PAW files. A threshold shift is the vacuum step of a blank, which is the same stack with a layer of HfO₂, less this stack's.", "check_against_measurements": "This method missed its check: for six elements, differences between mean shifts were 0.32 V off, where 0.25 was allowed and predicting no change gives 0.44. That supports a large change's direction, and not its size. The other quantities are unchecked. No measured shift was compared for Nb. No measured shift was compared for W.", "limits": "There is no silicon channel, gate metal or fixed charge, and the layer was put at the interface by hand. The potentials have no explicit long-range electrostatics. PET-MAD's energies favour large dipoles more than r²SCAN's do, so it probably exaggerates differences between layers. The slab's free faces can set its gap. The melt's height is fixed by an assumed volume for each oxide, which the added thickness mostly repeats.", "note": "This is one small glass. Its step scatters from glass to glass by 0.6 to 1.2 V, depending on the layer, so only the mean of many is a prediction. A state's shares are as the DFT code divides it among the atoms, and another division would give other shares.", "zero_of_the_shifts": "The blank only adds HfO₂ to HfO₂, which should shift nothing, yet its vacuum step lies 0.26 ± 0.05 V from that of the stack with no layer, for an unknown cause. So the zero of these shifts is unsure by about that much, and those from the blank were mostly more negative than the measured ones. This layer's mean shift is negative from the blank and positive from the stack with no layer, so the calculation doesn't show which way it moves a threshold.", "threshold_shift_of_all_cells_V": {"mean": -0.251, "standard_error": 0.067, "cells": 125, "mean_from_the_stack_with_no_layer": 0.015}, "r2SCAN": {"vacuum_step_hafnia_less_silica_eV": -1.431, "slab_gap_eV": 2.708, "highest_filled_state_shares": {"O": 0.96, "Si": 0.0, "Hf": 0.04, "Nb": 0.0, "W": 0.0}, "lowest_empty_state_shares": {"O": 0.35, "Si": 0.02, "Hf": 0.01, "Nb": 0.21, "W": 0.42}, "threshold_shift_V": 0.329, "largest_force_left_eV_per_angstrom": 0.029, "dopants": {"Nb": {"effective_coordination_number": 4.73, "oxygen_bond_angstrom": 1.926, "share_of_its_oxygens_on_Si": 0.05, "share_of_its_oxygens_on_Hf": 0.65}, "W": {"effective_coordination_number": 4.91, "oxygen_bond_angstrom": 1.865, "share_of_its_oxygens_on_Si": 0.33, "share_of_its_oxygens_on_Hf": 0.33}}, "Si_O_Si_bridges": 44, "oxygens_on_one_Si": 8, "O_O_bonds": 0}, "structure_from_the_learned_potentials": {"cell_angstrom": [10.5, 10.5, 30.0], "elements": "O Si O Si O O Si Si O Si O Si O O O O Si O O O O Si Si O O O Si O O O O O Si O O O O Si O O O O Si O O Si Si Si O O O Si O O Si O O O O O O Si Si O O O O O Si Si Si Si O O O O O Hf O Hf O Hf O O O O Hf O O O Hf O O O Hf Hf O O O O O Hf O O O Hf O O O O O Hf Hf Hf Hf Hf Hf O O Hf O O O O Hf Hf O Hf O O Hf O Hf O O O O Hf Hf Hf O O O O O O O O O O O O O Nb O W W O O W O O O O Nb O O Nb O O O W Nb O", "tags": "110001111000001110101000011001101010100010010100000011001001111111111100121211121111221212211211111221221222122112122122212212122222111122121211111111111111111111111111111111", "positions_angstrom": [[1.969, 9.996, 12.528], [6.76, 2.343, 11.085], [5.775, 4.204, 5.387], [0.482, 7.724, 6.03], [7.397, 4.171, 7.396], [2.857, 3.728, 9.819], [5.641, 10.212, 10.821], [2.043, 8.416, 12.139], [6.671, 3.677, 12.037], [7.151, 4.893, 5.95], [1.87, 5.605, 8.265], [2.647, 4.184, 8.276], [4.549, 8.046, 6.288], [10.038, 4.964, 7.261], [6.882, 2.636, 9.49], [7.041, 5.341, 10.226], [6.275, 6.652, 9.698], [0.224, 9.252, 5.486], [7.52, 7.713, 9.609], [6.677, 8.81, 7.401], [5.567, 1.262, 11.33], [1.114, 0.074, 5.938], [10.056, 5.0, 5.63], [2.691, 8.866, 8.191], [0.391, 0.531, 7.306], [1.11, 4.474, 11.664], [2.492, 3.643, 11.391], [0.072, 7.45, 7.605], [1.223, 1.496, 5.157], [10.239, 5.849, 9.795], [0.157, 1.273, 11.955], [8.544, 4.627, 5.126], [2.739, 9.437, 9.672], [0.797, 4.043, 5.15], [2.532, 2.092, 11.845], [3.434, 2.932, 5.441], [6.809, 10.178, 9.693], [5.918, 7.465, 6.919], [4.088, 4.281, 7.54], [10.306, 6.548, 5.148], [3.514, 7.891, 12.544], [8.363, 1.619, 7.491], [0.286, 5.98, 8.286], [9.733, 3.323, 10.368], [2.669, 10.062, 5.991], [7.391, 5.128, 11.797], [9.507, 0.617, 8.114], [7.537, 9.067, 8.746], [5.611, 6.534, 8.211], [2.092, 7.518, 5.978], [8.942, 9.605, 8.218], [4.738, 3.371, 6.344], [8.119, 1.611, 11.592], [9.803, 0.956, 9.622], [7.131, 2.637, 7.881], [1.788, 3.089, 7.403], [9.002, 5.14, 12.039], [5.706, 2.26, 7.114], [6.842, 6.506, 5.982], [3.893, 3.813, 15.084], [4.261, 9.735, 10.133], [9.555, 1.814, 10.923], [3.611, 4.846, 13.895], [5.187, 7.022, 10.852], [3.572, 4.306, 12.379], [1.992, 8.274, 10.538], [5.944, 9.181, 12.056], [1.921, 0.3, 10.034], [1.651, 0.777, 11.579], [10.166, 4.75, 10.981], [1.808, 2.898, 5.766], [3.081, 8.616, 6.626], [6.745, 0.546, 18.729], [2.084, 9.018, 24.87], [9.137, 0.107, 20.88], [5.584, 9.016, 24.866], [5.739, 3.941, 17.347], [0.343, 6.408, 20.714], [2.397, 8.75, 17.387], [3.835, 2.619, 24.432], [1.052, 7.848, 19.57], [3.594, 1.725, 20.724], [0.305, 5.068, 19.108], [7.258, 2.891, 18.976], [3.837, 4.088, 23.041], [7.336, 4.087, 23.05], [8.926, 4.163, 19.461], [2.093, 6.575, 24.815], [3.656, 8.114, 19.494], [0.334, 4.091, 23.054], [7.333, 2.614, 24.437], [2.068, 5.406, 14.254], [4.115, 5.652, 19.14], [9.083, 6.574, 24.822], [4.01, 6.692, 20.844], [9.925, 9.157, 19.488], [3.794, 0.346, 19.173], [7.273, 5.488, 19.388], [5.662, 7.953, 21.048], [2.088, 3.767, 24.862], [7.338, 1.362, 22.851], [5.267, 9.369, 19.598], [3.842, 6.616, 22.856], [0.326, 1.365, 22.856], [9.069, 5.362, 21.173], [5.587, 5.206, 23.338], [0.332, 9.337, 23.056], [7.337, 6.615, 22.86], [4.079, 2.936, 18.932], [3.833, 9.336, 23.05], [9.082, 3.766, 24.87], [0.366, 1.563, 20.645], [5.575, 4.237, 19.537], [3.835, 7.868, 24.443], [2.388, 0.178, 17.809], [0.334, 7.87, 24.45], [9.084, 5.206, 23.346], [0.772, 0.181, 19.058], [5.585, 1.322, 24.802], [7.334, 7.867, 24.446], [3.833, 1.362, 22.85], [8.77, 4.974, 17.335], [7.336, 9.334, 23.052], [5.586, 6.572, 24.816], [2.606, 6.83, 18.052], [0.332, 2.618, 24.44], [3.337, 10.444, 15.952], [5.585, 10.45, 23.333], [0.336, 6.617, 22.864], [9.082, 9.018, 24.874], [2.082, 10.454, 23.339], [5.582, 3.764, 24.863], [7.429, 6.958, 20.749], [2.222, 2.17, 17.199], [4.978, 1.742, 16.541], [8.967, 2.691, 20.91], [2.082, 1.326, 24.807], [9.082, 10.454, 23.34], [7.265, 1.501, 20.674], [2.087, 5.207, 23.34], [5.592, 2.696, 20.928], [9.08, 1.324, 24.813], [10.189, 2.592, 18.719], [5.579, 5.407, 21.262], [7.005, 0.215, 16.269], [9.238, 7.871, 20.929], [2.168, 5.763, 21.231], [0.889, 6.628, 16.598], [9.038, 9.901, 17.782], [5.229, 8.46, 14.429], [4.672, 6.033, 13.809], [7.848, 2.554, 16.26], [0.22, 3.794, 16.039], [9.324, 6.562, 16.771], [7.174, 8.549, 19.144], [5.311, 7.521, 12.769], [7.389, 9.326, 17.336], [7.768, 7.866, 16.344], [1.932, 2.778, 20.536], [1.092, 6.883, 14.637], [0.908, 7.48, 12.822], [2.186, 8.238, 14.894], [5.66, 0.134, 21.164], [6.861, 6.416, 12.676], [0.893, 3.598, 17.599], [3.864, 6.924, 16.557], [9.769, 6.861, 14.775], [4.051, 8.748, 15.959], [5.354, 9.06, 17.43], [9.425, 7.435, 18.339], [2.544, 4.72, 17.401], [6.634, 1.996, 17.292], [3.932, 3.393, 16.983], [2.064, 0.367, 21.308]]}, "structure_after_r2SCAN": {"cell_angstrom": [10.5, 10.5, 30.0], "elements": "O Si O Si O O Si Si O Si O Si O O O O Si O O O O Si Si O O O Si O O O O O Si O O O O Si O O O O Si O O Si Si Si O O O Si O O Si O O O O O O Si Si O O O O O Si Si Si Si O O O O O Hf O Hf O Hf O O O O Hf O O O Hf O O O Hf Hf O O O O O Hf O O O Hf O O O O O Hf Hf Hf Hf Hf Hf O O Hf O O O O Hf Hf O Hf O O Hf O Hf O O O O Hf Hf Hf O O O O O O O O O O O O O Nb O W W O O W O O O O Nb O O Nb O O O W Nb O", "tags": "110001111000001110101000011001101010100010010100000011001001111111111100121211121111221212211211111221221222122112122122212212122222111122121211111111111111111111111111111111", "positions_angstrom": [[2.056, 9.992, 12.557], [6.792, 2.374, 11.086], [5.775, 4.204, 5.387], [0.482, 7.724, 6.03], [7.397, 4.171, 7.396], [2.891, 3.726, 9.814], [5.684, 10.247, 10.797], [2.226, 8.418, 12.185], [6.705, 3.725, 12.015], [7.151, 4.893, 5.95], [1.87, 5.605, 8.265], [2.647, 4.184, 8.276], [4.549, 8.046, 6.288], [10.038, 4.964, 7.261], [6.906, 2.656, 9.489], [7.153, 5.339, 10.177], [6.322, 6.626, 9.682], [0.224, 9.252, 5.486], [7.536, 7.718, 9.601], [6.677, 8.81, 7.401], [5.605, 1.288, 11.328], [1.114, 0.074, 5.938], [10.056, 5.0, 5.63], [2.691, 8.866, 8.191], [0.391, 0.531, 7.306], [1.236, 4.548, 11.689], [2.564, 3.638, 11.397], [0.072, 7.45, 7.605], [1.223, 1.496, 5.157], [10.266, 5.827, 9.802], [0.156, 1.157, 11.975], [8.544, 4.627, 5.126], [2.782, 9.414, 9.682], [0.797, 4.043, 5.15], [2.503, 2.085, 11.822], [3.434, 2.932, 5.441], [6.826, 10.217, 9.648], [5.918, 7.465, 6.919], [4.088, 4.281, 7.54], [10.306, 6.548, 5.148], [3.728, 8.017, 12.6], [8.363, 1.619, 7.491], [0.286, 5.98, 8.286], [9.93, 3.277, 10.398], [2.669, 10.062, 5.991], [7.499, 5.133, 11.752], [9.507, 0.617, 8.114], [7.537, 9.067, 8.746], [5.611, 6.534, 8.211], [2.092, 7.518, 5.978], [8.942, 9.605, 8.218], [4.738, 3.371, 6.344], [8.159, 1.67, 11.598], [9.794, 0.943, 9.623], [7.131, 2.637, 7.881], [1.788, 3.089, 7.403], [9.095, 5.068, 12.036], [5.706, 2.26, 7.114], [6.842, 6.506, 5.982], [4.34, 3.789, 15.072], [4.301, 9.76, 10.124], [9.608, 1.788, 10.939], [3.894, 4.763, 13.873], [5.258, 6.977, 10.857], [3.715, 4.187, 12.382], [2.134, 8.226, 10.59], [6.076, 9.207, 11.992], [1.917, 0.243, 10.052], [1.667, 0.738, 11.592], [10.283, 4.73, 10.994], [1.808, 2.898, 5.766], [3.081, 8.616, 6.626], [7.278, 0.516, 18.737], [2.652, 8.992, 24.898], [9.684, 0.073, 20.91], [6.152, 8.99, 24.894], [6.263, 3.905, 17.352], [0.88, 6.375, 20.75], [2.908, 8.71, 17.438], [4.403, 2.593, 24.46], [1.553, 7.816, 19.593], [4.158, 1.693, 20.742], [0.842, 5.02, 19.153], [7.798, 2.853, 18.995], [4.405, 4.062, 23.07], [7.905, 4.061, 23.079], [9.468, 4.12, 19.498], [2.661, 6.549, 24.843], [4.176, 8.083, 19.548], [0.902, 4.065, 23.082], [7.902, 2.588, 24.465], [2.389, 5.317, 14.338], [4.655, 5.619, 19.163], [9.652, 6.548, 24.85], [4.56, 6.653, 20.871], [10.424, 9.109, 19.517], [4.333, 0.313, 19.19], [7.818, 5.45, 19.426], [6.211, 7.914, 21.07], [2.656, 3.741, 24.89], [7.906, 1.336, 22.879], [5.793, 9.329, 19.636], [4.411, 6.59, 22.884], [0.895, 1.339, 22.884], [9.615, 5.334, 21.205], [6.155, 5.18, 23.367], [0.9, 9.311, 23.085], [7.905, 6.589, 22.888], [4.645, 2.901, 18.951], [4.401, 9.31, 23.078], [9.65, 3.74, 24.898], [0.923, 1.513, 20.668], [6.115, 4.207, 19.558], [4.404, 7.842, 24.471], [2.906, 0.148, 17.854], [0.902, 7.844, 24.478], [9.652, 5.181, 23.374], [1.29, 0.122, 19.096], [6.154, 1.297, 24.83], [7.903, 7.841, 24.474], [4.401, 1.336, 22.879], [9.292, 4.844, 17.389], [7.905, 9.308, 23.08], [6.154, 6.546, 24.844], [3.109, 6.787, 18.104], [0.901, 2.593, 24.468], [3.838, 10.402, 16.002], [6.154, 10.424, 23.361], [0.905, 6.591, 22.893], [9.65, 8.992, 24.902], [2.651, 10.428, 23.367], [6.15, 3.738, 24.891], [7.984, 6.93, 20.778], [2.776, 2.136, 17.243], [5.499, 1.714, 16.547], [9.511, 2.654, 20.947], [2.651, 1.301, 24.835], [9.651, 10.428, 23.368], [7.816, 1.47, 20.703], [2.656, 5.181, 23.368], [6.154, 2.672, 20.962], [9.649, 1.298, 24.841], [10.733, 2.531, 18.76], [6.127, 5.369, 21.289], [7.514, 0.148, 16.286], [9.784, 7.848, 21.0], [2.715, 5.749, 21.253], [1.34, 6.576, 16.692], [9.586, 9.814, 17.765], [5.61, 8.399, 14.432], [4.864, 6.012, 13.682], [8.381, 2.477, 16.28], [0.741, 3.708, 16.082], [9.779, 6.473, 16.871], [7.728, 8.552, 19.199], [5.506, 7.547, 12.739], [7.907, 9.281, 17.367], [8.216, 7.783, 16.422], [2.484, 2.733, 20.527], [1.493, 6.841, 14.729], [1.184, 7.441, 12.94], [2.614, 8.168, 14.98], [6.211, 0.105, 21.186], [7.058, 6.466, 12.604], [1.42, 3.549, 17.638], [4.351, 6.873, 16.609], [10.166, 6.8, 14.912], [4.529, 8.7, 16.021], [5.864, 9.006, 17.474], [9.878, 7.328, 18.454], [3.073, 4.668, 17.436], [7.152, 1.956, 17.311], [4.459, 3.365, 16.975], [2.637, 0.339, 21.327]]}, "run_times": ["melt and quench of 2 cells with the learned potential PET-MAD, 64 runs (174 atoms): 2,181 to 5,642 s each on 4 vCPUs (AMD EPYC, Intel Xeon).", "r²SCAN relaxation, 128 runs (174 atoms): 111 to 949 s each on 16 vCPUs (AMD EPYC, Intel Xeon).", "HSE06 single point, 4 runs (174 atoms): 442 to 530 s each on 16 vCPUs (AMD EPYC)."]}